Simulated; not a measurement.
{"formula": "Sr6IrZn", "space_group": "C2/m", "property": "Mössbauer parameters", "of": {"nucleus": "193Ir"}, "method": {"name": "r²SCAN+rVV10", "program": "dft", "known_error": "These runs use's own PAW data, which differ from the ground state's."}, "notes": ["Spin–orbit coupling is left out, which can move the gradients at and beside Ir. In our tests it moved some heavy elements' by next to nothing, and Bi's in Bi₂Se₃ by over half."], "structure": {"cell": {"a": 7.578, "b": 12.936, "c": 7.52, "beta": 106.99}, "sites": [["Sr", "4i", 0.249, 0, 0.7702], ["Sr", "8j", 0.2224, 0.1593, 0.2402], ["Ir", "2a", 0, 0, 0], ["Zn", "2d", 0, 0.5, 0.5]], "relaxed_in": "r²SCAN+rVV10", "starting_structure": "a calculated one from the Alexandria database"}, "values": {"sites": {"Ir": {"isomer_shift_mm_per_s": 3.02, "quadrupole_splitting_mm_per_s": 0.26, "Vzz_1e21_V_per_m2": 1.59, "asymmetry": 0.64, "Vzz_axis": "along b"}}}, "ground_state": {"method": "r²SCAN+rVV10", "program": "dft", "energy_above_hull_meV_per_atom": 71, "magnetic_order": null}, "notes_on_the_results": {"notes": ["The parameters are for atoms at rest. Velocities are for the γ ray of 73 keV. The splitting has the sign of eQVzz, for the ground level's tabulated quadrupole moment Q of +751 mb (Stone, IAEA, INDC(NDS)-0833, 2021).", "At Ir, a coarser mesh of k-points changes the quadrupole splitting by 0.01 mm/s.", "By Löwdin's projections in the DFT code, Ir's d orbitals hold 8.37 electrons, and dxy + dx²−y² − (dxz + dyz)/2 − dz² is +0.02, with z along the axis of Vzz. These counts move charge from anions to cations, so they compare only between sites with like neighbours, and to about 0.03 electron. A positive imbalance makes Vzz more positive, but uneven p orbitals, which aren't counted, often outweigh it.", "The isomer shift is against Ir metal, from the density at the nucleus by a straight line that is fitted to the measured shifts of 7 sites. So few sites make the known error itself unsure, and five of them are complex ions, which we calculated in salts of our own choice."]}, "run_times": {"this_property": ["r²SCAN+rVV10 single point with electric field gradients (8 atoms, 1,215 k-points): 62 s on 16 vCPUs (Intel Xeon).", "r²SCAN+rVV10 single point with electric field gradients on a coarser k-mesh as a check (8 atoms, 525 k-points): 2.1 min on 4 vCPUs (Intel Xeon).", "r²SCAN+rVV10 single point (8 atoms, 256 k-points): 21 s on 16 vCPUs (AMD EPYC).", "Together these used 31 vCPU-minutes."]}}